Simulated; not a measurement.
{"formula": "Rb2MnH6", "space_group": "Fm-3m", "property": "altermagnetism and spin splitting", "method": {"name": "r²SCAN", "program": "dft", "known_error": "Its classing of a given order agreed with a second analysis for all 137 antiferromagnets in our tests, so it is as sure as the calculated order and structure."}, "notes": ["The remaining notes are on the crystal's structure and ground state.", "r²SCAN can choose the wrong magnetic order, or give one to a crystal that really has none."], "caution": "The crystal's structure or ground state is in some doubt; see the notes after the results.", "values": {"is_altermagnet": false, "largest_spin_moment_within_a_sphere_μB": 2.39}, "structure": {"cell": {"a": 8.518}, "sites": [["Rb", "8c", 0.25, 0.25, 0.25], ["Mn", "4a", 0, 0, 0], ["H", "24e", 0.1931, 0, 0]], "relaxed_in": "r²SCAN", "starting_structure": "a calculated one from the Alexandria database"}, "ground_state": {"method": "r²SCAN", "program": "dft", "energy_above_hull_meV_per_atom": 0, "magnetic_order": "antiferromagnetic"}, "notes_on_the_results": {"notes": ["In the calculated order, spins are opposed in 2/3 of the Mn–Mn pairs at 6.02 Å and in none at 8.52 Å. The real crystal's pattern can be another.", "It isn't an altermagnet, since a translation takes one spin's atoms to the other's, which makes the two spins' bands the same at every k-point. None of the orders that were searched is one.", "The remaining notes are on the crystal's structure and ground state.", "Without a U, the gap in r²SCAN of a compound with moments on an open d shell can be several times too narrow."]}}